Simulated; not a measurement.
{"formula": "Rb4At3Br", "space_group": "Cmmm", "property": "band gap", "method": {"name": "HSE06, without phonons or spin–orbit coupling, but for the values that name the coupling", "program": "dft", "known_error": "We have no test against measurement on compounds of At, and in our tests on ten ionic halides to which it gave 4 to 6 eV, HSE06 was 1.1 to 2.6 eV narrower than the measured band gap."}, "notes": ["The change that spin–orbit coupling makes to the gap is from HSE06 made self-consistent with it.", "The remaining notes are on the crystal's structure and ground state.", "Nearly all the compounds of At from which the hull is built are copies of like elements' compounds, so a missing competing phase is likelier than usual.", "Spin–orbit coupling, left out unless a result names it, is strong in At. In our r²SCAN tests it raised four astatides' formation energies by 0.2 eV per At atom, lowered KAtF₄'s by as much, and narrowed the astatides' gaps by up to 0.9 eV."], "values": {"band_gap_eV": 3.97, "gap_type": "direct", "valence_top_at": "Γ", "conduction_bottom_at": "Γ", "least_direct_gap_eV": 3.97, "band_gap_with_spin_orbit_eV": 3.12, "least_direct_gap_with_spin_orbit_eV": 3.12}, "structure": {"cell": {"a": 10.374, "b": 14.642, "c": 5.168}, "sites": [["Rb", "4g", 0.234, 0, 0], ["Rb", "4j", 0, 0.2412, 0.5], ["At", "2c", 0.5, 0, 0.5], ["At", "4e", 0.25, 0.25, 0], ["Br", "2d", 0, 0, 0.5]], "relaxed_in": "r²SCAN+rVV10", "starting_structure": "a guess, made by putting other elements into another crystal's structure, with its cell estimated from like compounds, by learned potentials and a fit to DFT's volumes"}, "ground_state": {"method": "r²SCAN+rVV10", "program": "dft", "energy_above_hull_meV_per_atom": 14, "band_gap_eV": 3.53, "band_gap_with_spin_orbit_eV": 2.76, "magnetic_order": "none"}, "run_times": {"this_property": ["HSE06 single point, 2 runs (8 atoms): 7 s (12 k-points) and 15 s (16 k-points) on 16 vCPUs.", "HSE06+SOC single point (8 atoms, 12 k-points): 4.1 min on 16 vCPUs (Intel Xeon).", "Together these used 72 vCPU-minutes."]}}